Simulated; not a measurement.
{"formula": "La2RuPN", "space_group": "P4/nmm", "property": "Bader charges", "method": {"name": "r²SCAN, with Bader's analysis of the density", "program": "our DFT code", "known_error": "In our tests on over 100 crystals, our DFT code's and VASP's mean charges of an element differed by 0.01 e in the median, and by about 0.3 e at most, in perchlorates, where our DFT code's match a calculation with all the electrons."}, "notes": ["Sites are numbered by element in the order of the structure's list, and are given only where an element's atoms differ by 0.05 e or more.", "A Bader charge is not an oxidation state: in a salt it's usually smaller, and in an alloy it also counts how the atoms share the space.", "Our own script averages the atoms' charges, and gives any maximum of the density on a bond between two like atoms of a non-metal or metalloid to those atoms.", "Electrons between the atoms, as in an electride, count as an atom's unless the density has a maximum there."], "structure": {"origin_choice": 2, "cell": {"a": 3.98, "c": 12.577}, "sites": [["La", "2c", 0.25, 0.25, 0.1978], ["La", "2c", 0.25, 0.25, 0.5923], ["Ru", "2a", 0.75, 0.25, 0], ["P", "2c", 0.25, 0.25, 0.9016], ["N", "2c", 0.25, 0.25, 0.4068]], "relaxed_in": "r²SCAN", "starting_structure": "a calculated one from the Alexandria database"}, "values": {"mean_charges_e": {"La": 1.46, "Ru": -0.24, "P": -0.86, "N": -1.83}, "charges_of_unlike_sites_e": {"La1": 1.32, "La2": 1.61}, "mean_basin_volumes_Å3": {"La": 23.5, "Ru": 15.3, "P": 19.1, "N": 18.2}}, "ground_state": {"method": "r²SCAN", "program": "our DFT code", "energy_above_hull_meV_per_atom": 108, "magnetic_order": "none"}, "run_times": {"this_property": ["Our DFT code, r²SCAN single point with Bader charges (10 atoms, 486 k-points): 19 s on 4 vCPUs (AMD EPYC)."]}}